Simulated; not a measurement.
{"series": "Binding of SO₄²⁻, to give Pd(II) with n × sulfate, at a net charge of +2 − 2n", "what_changes": "the number of ligands, n", "about": "These values are gathered from the members' own records, and the series may have further members that aren't given here. A pair of members is compared in the methods that have both. The methods disagree on it if two put it in opposite orders, each by more than any stated margin, and it's otherwise too close to tell if one is within that margin. Signs are counted likewise. A percentage is null where the mean size is within the margin. Agreement between methods doesn't show that they're right.", "quantities": [{"quantity": "log₁₀ K of binding, with 12 outer waters", "methods_and_checks": ["Single points in def2-TZVPD and SMD water, with any CCSD(T) in a local approximation (DLPNO) and near its basis limit, on B3LYP-D4's structures and vibrations of the lowest forms that a learned potential proposed, at 25 °C. Any CCSD(T) has ωB97M-V's outer waters. All methods share their arrangements, which scatter by about 6 kJ/mol a solute, so small differences between members may be chance. Against 553 binding constants that were measured, or follow from measured constants, ωB97M-V's values with 12 outer waters were 2.5 powers of ten off on average (50% of their mean size), with a mean error of +1.8. The other methods' average misses were: PBE0-D3(BJ) 3.3, r²SCAN-D4 2.9, CCSD(T) 2.5 (on 131). Between like-charged cases that differ only in the ion or the ligand, the 2741 changes were off by 67% of their measured mean size, and 92% of the 1754 of a power of ten or more had the right sign. Within one oxidation state, the 2708 changes were off by 67% of their measured mean size, and 92% of the 1736 of a power of ten or more had the right sign. The check of ωB97M-V, whose marks were 2 powers of ten, 50% and 85%, was missed."], "members": [{"member": "n = 1", "note": "[Pd(H₂O)₄]²⁺ + SO₄²⁻ ⇌ [Pd(SO₄)(H₂O)₃] + H₂O. Its record lists a doubt.", "ωB97M-V": 7.4, "PBE0-D3(BJ)": 9.2, "r²SCAN-D4": 8.9, "CCSD(T)": 9.8}, {"member": "n = 2", "note": "[Pd(SO₄)(H₂O)₃] + SO₄²⁻ ⇌ [Pd(SO₄)₂(H₂O)₂]²⁻ + H₂O.", "ωB97M-V": -2.8, "PBE0-D3(BJ)": -2.4, "r²SCAN-D4": -3.2, "CCSD(T)": -2.2}], "agreement": {"margin": 0.5, "all methods": {"on_each_member's_sign": {"agree": 2, "disagree": 0}, "on_each_pair's_order": {"agree": 1, "disagree": 0}}, "PBE0-D3(BJ) against ωB97M-V": {"on_each_member's_sign": {"agree": 2, "disagree": 0}, "on_each_pair's_order": {"agree": 1, "disagree": 0}, "mean_difference": 1.1, "mean_absolute_difference_as_percent_of_the_mean_size": 21.6, "mean_absolute_difference_in_changes_between_members_as_percent_of_their_mean_size": 13.7}, "r²SCAN-D4 against ωB97M-V": {"on_each_member's_sign": {"agree": 2, "disagree": 0}, "on_each_pair's_order": {"agree": 1, "disagree": 0}, "mean_difference": 0.55, "mean_absolute_difference_as_percent_of_the_mean_size": 18.6, "mean_absolute_difference_in_changes_between_members_as_percent_of_their_mean_size": 18.6}, "CCSD(T) against ωB97M-V": {"on_each_member's_sign": {"agree": 2, "disagree": 0}, "on_each_pair's_order": {"agree": 1, "disagree": 0}, "mean_difference": 1.5, "mean_absolute_difference_as_percent_of_the_mean_size": 29.4, "mean_absolute_difference_in_changes_between_members_as_percent_of_their_mean_size": 17.6}}}, {"quantity": "log₁₀ K of binding, with no outer waters", "methods_and_checks": ["Single points in def2-TZVPD and SMD water, with any CCSD(T) in a local approximation (DLPNO) and near its basis limit, on B3LYP-D4's structures and vibrations of the lowest forms that a learned potential proposed, at 25 °C. Each species' form was chosen by ωB97M-V, allowing for outer waters, and so needn't be its lowest without them, or in another method. Against 553 binding constants that were measured, or follow from measured constants, ωB97M-V's values with no outer waters were 9.3 powers of ten off on average (185% of their mean size), with a mean error of +9.3. The other methods' average misses were: PBE0-D3(BJ) 10.0, r²SCAN-D4 10.1, LC-ωPBE-D3(BJ) 10.4, CCSD(T) 9.1 (on 188). Between like-charged cases that differ only in the ion or the ligand, the 2741 changes were off by 121% of their measured mean size, and 93% of the 1754 of a power of ten or more had the right sign. Within one oxidation state, the 2708 changes were off by 120% of their measured mean size, and 93% of the 1736 of a power of ten or more had the right sign. The check of ωB97M-V, whose marks were 2 powers of ten, 50% and 85%, was missed."], "members": [{"member": "n = 1", "note": "[Pd(H₂O)₄]²⁺ + SO₄²⁻ ⇌ [Pd(SO₄)(H₂O)₃] + H₂O. Its record lists a doubt.", "ωB97M-V": 15.4, "PBE0-D3(BJ)": 17.0, "r²SCAN-D4": 18.6, "LC-ωPBE-D3(BJ)": 15.6, "CCSD(T)": 17.7}, {"member": "n = 2", "note": "[Pd(SO₄)(H₂O)₃] + SO₄²⁻ ⇌ [Pd(SO₄)₂(H₂O)₂]²⁻ + H₂O.", "ωB97M-V": 9.4, "PBE0-D3(BJ)": 10.4, "r²SCAN-D4": 11.6, "LC-ωPBE-D3(BJ)": 9.5, "CCSD(T)": 10.0}], "agreement": {"margin": 0.5, "all methods": {"on_each_member's_sign": {"agree": 2, "disagree": 0}, "on_each_pair's_order": {"agree": 1, "disagree": 0}}, "PBE0-D3(BJ) against ωB97M-V": {"on_each_member's_sign": {"agree": 2, "disagree": 0}, "on_each_pair's_order": {"agree": 1, "disagree": 0}, "mean_difference": 1.3, "mean_absolute_difference_as_percent_of_the_mean_size": 10.5, "mean_absolute_difference_in_changes_between_members_as_percent_of_their_mean_size": 10.0}, "r²SCAN-D4 against ωB97M-V": {"on_each_member's_sign": {"agree": 2, "disagree": 0}, "on_each_pair's_order": {"agree": 1, "disagree": 0}, "mean_difference": 2.7, "mean_absolute_difference_as_percent_of_the_mean_size": 21.8, "mean_absolute_difference_in_changes_between_members_as_percent_of_their_mean_size": 16.7}, "LC-ωPBE-D3(BJ) against ωB97M-V": {"on_each_member's_sign": {"agree": 2, "disagree": 0}, "on_each_pair's_order": {"agree": 1, "disagree": 0}, "mean_difference": 0.15, "mean_absolute_difference_as_percent_of_the_mean_size": 1.2, "mean_absolute_difference_in_changes_between_members_as_percent_of_their_mean_size": 1.7}, "CCSD(T) against ωB97M-V": {"on_each_member's_sign": {"agree": 2, "disagree": 0}, "on_each_pair's_order": {"agree": 1, "disagree": 0}, "mean_difference": 1.45, "mean_absolute_difference_as_percent_of_the_mean_size": 11.7, "mean_absolute_difference_in_changes_between_members_as_percent_of_their_mean_size": 28.3}}}, {"quantity": "the product's shortest bond from the centre to that ligand, in Å", "methods_and_checks": ["B3LYP-D4 in C-PCM water, with no outer waters. Each species' form was chosen by ωB97M-V, allowing for outer waters, and so needn't be its lowest without them, or in another method."], "members": [{"member": "n = 1", "note": "In [Pd(SO₄)(H₂O)₃].", "B3LYP-D4": 1.993}, {"member": "n = 2", "note": "In [Pd(SO₄)₂(H₂O)₂]²⁻.", "B3LYP-D4": 2.02}]}]}